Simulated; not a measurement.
{"formula": "ScRuIr2B", "space_group": "P4/mmm", "property": "orbital make-up of the electronic states", "method": {"name": "r²SCAN, with Löwdin's projections of the states", "program": "our DFT code", "known_error": "In our tests on 61 crystals, our DFT code and VASP agreed within 0.05 eV on a centre and 1 point on a share nine times in ten, but another choice of orbitals often changes a share by 10 to 60% of itself, and typically moves a centre by 0.1 eV, or by 0.3 for an early metal's d and 0.7 for a metal's p."}, "notes": ["Our DFT code projects the states on free atoms' orbitals, made orthogonal by Löwdin's method, and our own script averages over energy, so counts and shares are approximate.", "A shell's centre is the mean energy of the middle 80% of its filled states, over all its element's atoms, and its marks are the means around their 10% and 90% points. Its count includes its share of the bonds, so a formally empty shell has one too.", "Energies are from the Fermi level, and states are counted down to −12 eV, or −17 for Sc 3d and B 2p. A shell may have gaps between its marks, so its centre is a mean and needn't be a level. Weight in a distant band can pull a mark far out, and the centre too.", "Densities of states are of both spins, and are converged to about 5%, except beside narrow peaks and in dips. Those at the Fermi level are averaged over about 0.1 eV, so beside a steep edge they take in its tail.", "The rest of the states lies in shells that aren't named, such as most elements' outer s, or in no orbital, as between the atoms. Most metals' empty p shells aren't projected on, so their neighbours' counts and shares take in part of that weight.", "The d shell of Sc is wide enough to take in part of the neighbours' states, so its weight in the filled states and at the Fermi level can be too high.", "These states are calculated without spin–orbit coupling, which would split Ir 5d."], "structure": {"cell": {"a": 4.087, "c": 4.135}, "sites": [["Sc", "1a", 0, 0, 0], ["Ru", "1c", 0.5, 0.5, 0], ["Ir", "2e", 0, 0.5, 0.5], ["B", "1d", 0.5, 0.5, 0.5]], "relaxed_in": "r²SCAN", "starting_structure": "a calculated one from the Alexandria database"}, "values": {"filled_shells": {"Sc 3d": {"electrons_per_atom": 1.7, "centre_eV": -2.5, "lower_mark_eV": -5.0, "upper_mark_eV": -0.7}, "Ru 4d": {"electrons_per_atom": 7.3, "centre_eV": -2.42, "lower_mark_eV": -5.6, "upper_mark_eV": -0.7}, "Ir 5d": {"electrons_per_atom": 7.9, "centre_eV": -3.35, "lower_mark_eV": -6.1, "upper_mark_eV": -1.1}, "B 2p": {"electrons_per_atom": 2.6, "centre_eV": -5.28, "lower_mark_eV": -7.7, "upper_mark_eV": -1.8}}, "states_at_the_fermi_level_per_eV_per_atom": 0.27, "mean_states_per_eV_per_atom_in_ranges_from_the_fermi_level": {"−1.5 to 0 eV": 0.89, "−0.3 to 0 eV": 0.3, "0 to 0.3 eV": 0.29, "0 to 1.5 eV": 0.27}, "shares_at_the_fermi_level_percent": {"Ir 5d": 47, "Ru 4d": 42, "Sc 3d": 2, "B 2p": 1, "the rest": 7}, "states_at_the_fermi_level_per_eV_per_atom_of_its_element": {"Sc 3d": 0.032, "Ru 4d": 0.58, "Ir 5d": 0.32, "B 2p": 0.014}}, "ground_state": {"method": "r²SCAN", "program": "our DFT code", "energy_above_hull_meV_per_atom": 87, "magnetic_order": "none"}, "notes_on_the_results": {"notes": ["Within 1.5 eV of the Fermi level the density of states, per eV and atom and averaged over about 0.1 eV, is highest (1.53) at −1.05 eV. Within 1.5 eV of the Fermi level it is lowest (0.031) at +1.25 eV."]}, "run_times": {"this_property": ["Our DFT code, r²SCAN single point with density of states (5 atoms, 9×9×9 k-mesh, 16×16×16 k-mesh for the density of states): 47 s on 4 vCPUs (Intel Xeon)."]}}